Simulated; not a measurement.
{"formula": "Hf2RhPt5", "space_group": "Pbam", "property": "electric field gradients and quadrupole couplings", "method": {"name": "r²SCAN", "program": "dft", "known_error": "These runs use's own PAW data, which differ from the ground state's."}, "notes": ["The gradients are for atoms at rest. Vzz is the tensor's principal value of largest size. A site's number counts its element's sites in the structure's order.", "Spin–orbit coupling is left out, which can move the gradients at and beside Hf and Pt. In our tests it moved some heavy elements' by next to nothing, and Bi's in Bi₂Se₃ by over half."], "caution": "Some of these results are doubtful; see the notes after them.", "values": {"sites": {"Hf": {"Vzz_1e21_V_per_m2": null}, "Rh": {"Vzz_1e21_V_per_m2": -3.77, "asymmetry": 0.29}, "Pt1": {"Vzz_1e21_V_per_m2": -8.3, "asymmetry": 0.07, "Vzz_axis": "at 45° to its shortest bond (to Pt)"}, "Pt2": {"Vzz_1e21_V_per_m2": -7.83, "asymmetry": 0.06, "Vzz_axis": "along c"}, "Pt3": {"Vzz_1e21_V_per_m2": -7.5, "asymmetry": 0.08, "Vzz_axis": "at 45° to its shortest bond (to Pt)"}}}, "structure": {"cell": {"a": 5.654, "b": 11.315, "c": 3.967}, "sites": [["Hf", "4g", 0.2419, 0.1221, 0], ["Rh", "2b", 0, 0, 0.5], ["Pt", "2d", 0, 0.5, 0.5], ["Pt", "4g", 0.2482, 0.3753, 0], ["Pt", "4h", 0.0053, 0.7501, 0.5]], "relaxed_in": "r²SCAN", "starting_structure": "a calculated one from the Alexandria database"}, "ground_state": {"method": "r²SCAN", "program": "dft", "energy_above_hull_meV_per_atom": 0, "magnetic_order": "none"}, "notes_on_the_results": {"notes": ["In 10²¹ V/m², Vzz comes out as −0.69 (asymmetry 0.61) at Hf. That isn't given as a value, since it changes much with the k-points.", "By Löwdin's projections in the DFT code, Pt1's d orbitals hold 8.95 electrons, and dxy + dx²−y² − (dxz + dyz)/2 − dz² is 0.00, with z along the axis of Vzz; Pt2's d orbitals hold 8.94 electrons, and dxy + dx²−y² − (dxz + dyz)/2 − dz² is 0.00, with z along the axis of Vzz; Pt3's d orbitals hold 8.95 electrons, and dxy + dx²−y² − (dxz + dyz)/2 − dz² is +0.01, with z along the axis of Vzz. These counts move charge from anions to cations, so they compare only between sites with like neighbours, and to about 0.03 electron. A positive imbalance makes Vzz more positive, but uneven p orbitals, which aren't counted, often outweigh it.", "The gradient at Pt1, Pt2 and Pt3 is what is left of large parts that cancel.", "At Rh, a coarser mesh of k-points may change the gradient by up to a quarter, or by 0.04 × 10²¹ V/m² where it is small.", "We haven't compared a gradient at Pt1, Pt2 and Pt3 with measurement, so the known error doesn't cover it."]}, "run_times": {"this_property": ["r²SCAN single point with electric field gradients (16 atoms, 704 k-points): 3.6 min on 4 vCPUs (Intel Xeon).", "r²SCAN single point with electric field gradients on a coarser k-mesh as a check (16 atoms, 378 k-points): 3.0 min on 4 vCPUs (Intel Xeon).", "r²SCAN single point (16 atoms, 378 k-points): 64 s on 16 vCPUs (Intel Xeon).", "Together these used 44 vCPU-minutes."]}}